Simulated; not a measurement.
{"formula": "VFe2Rh3", "space_group": "Cmmm", "property": "magnetocrystalline anisotropy and orbital moments", "method": {"name": "r²SCAN with spin–orbit coupling, in the projected form, by second variation, summed by tetrahedra", "program": "dft", "known_error": "On 20 ferromagnetic metals in our tests, given their measured structures and orders, it had the measured easy direction for 16 and the anisotropy constant within a factor of two for 10, but another order can reverse its sign. r²SCAN has no unique form for spins that can tilt. On 60 random magnets with small cells, in the DFT code but with smearing, older PAW data and coarser k-meshes, the spin–orbit part in its multicollinear form, which we trust less, differed from the projected form's by a median of 21%, and had the other sign for 6. In the projected form, second variation came within 10% of self-consistent runs for 56 of the 58 of those that had both."}, "notes": ["The anisotropy is for 0 K, and includes the dipolar energy. We haven't tested the orbital moments against measurements.", "The remaining notes are on the crystal's structure and ground state.", "r²SCAN puts the magnetic metals Cr, Fe and Co too low in energy beside many of their compounds, so one that has been made can seem unstable, most of all where that element is among its competing phases.", "r²SCAN can give a metal moments that are too large, or that the real one lacks, and can choose the wrong order."], "caution": "Some of these results are doubtful; see the notes after them.", "structure": {"cell": {"a": 3.965, "b": 11.842, "c": 6.848}, "sites": [["V", "4i", 0, 0.3429, 0], ["Fe", "2a", 0, 0, 0], ["Fe", "2d", 0, 0, 0.5], ["Fe", "4j", 0, 0.3293, 0.5], ["Rh", "4l", 0, 0.5, 0.262], ["Rh", "8n", 0, 0.168, 0.2441]], "relaxed_in": "r²SCAN", "starting_structure": "a calculated one from the Alexandria database"}, "values": {"anisotropy_constant_MJ_per_m3": 0.062, "anisotropy_energy_meV_per_magnetic_atom": 0.01, "easy_axis": "c", "hard_axis": "b", "direction_is_clear_of_the_k_point_error": false, "spin_magnetisation_T": 0.96, "orbital_moments_μB": {"spins along c": {"V": -0.002, "Fe1": 0.055, "Fe2": 0.054, "Fe3": 0.06, "Rh1": 0.045, "Rh2": 0.036}, "spins along a": {"V": -0.014, "Fe1": 0.055, "Fe2": 0.058, "Fe3": 0.065, "Rh1": 0.041, "Rh2": 0.033}}}, "ground_state": {"method": "r²SCAN", "program": "dft", "energy_above_hull_meV_per_atom": 50, "magnetic_order": "ferrimagnetic"}, "notes_on_the_results": {"notes": ["In the calculated order, spins are opposed in all of the Fe1–V pairs at 2.72 Å and in none of the Fe3–Fe3 pairs at 2.73 Å. An element's sites are numbered as they come in the structure. The real crystal's pattern can be another.", "Spin–orbit coupling is added to the collinear state by second variation. In r²SCAN the spin moments within atomic spheres are V −1.19, Fe1 3.12, Fe2 3.37, Fe3 3.36, Rh1 0.64, Rh2 0.50 μB. The magnetic atoms are taken to be those of V, Fe1, Fe2 and Fe3.", "The easiest direction comes out as c. Spins along a cost 0.0103 meV per magnetic atom more, and along b, the hardest, 0.0645. The barrier between the first two is K = 0.062 MJ/m³, to within about 0.037 from the k-points and how they are summed. K is too near its error, so which direction is easier isn't settled.", "In meV per magnetic atom, the energy along a less that along c is made of +0.051 from spin–orbit coupling in second variation with smearing, +0.000 from removing the smearing and −0.041 from the dipolar fields between the atoms (without a sample's shape). Half the change in each element's spin–orbit energy is V −0.024, Fe −0.108, Rh +0.177. That splits what two elements cause together equally between them, and would add up to the first part if second order were exact.", "Orbital moments are means over a site's atoms, projected on orthogonalised (Löwdin) atomic orbitals, in second variation, and positive where parallel to the atom's spin.", "The anisotropy field 2|K|/M would be 0.161 T and the hardness 0.29, but no field, magnetic hardness or energy product is given as a value, since K's sign isn't settled.", "The elements' parts nearly cancel, so second variation may be far off a self-consistent result.", "The dipolar part is summed over the spin density of the run without spin–orbit coupling. It leaves out each atom's field on itself, taking an atom to be all the points that lie nearest to it. With touching spheres as the atoms, it would be −0.040 meV per magnetic atom, in place of −0.041.", "In its projected form, r²SCAN sees the spin density only along the direction that is being tested, so a tilt of the spins away from that direction has no exchange field.", "The finest k-mesh has 2,400 points. The directions' energies are summed on it by tetrahedra, which have no smearing but converge more slowly with the k-mesh. The density, the spin and orbital moments and the elements' shares have a Gaussian smearing of 0.1 eV. The PAW data and the cutoff, of 561 eV, are the defaults of the DFT code."]}, "run_times": {"this_property": ["r²SCAN single point (12 atoms, 300 k-points, spin-polarised): 22 s on 8 vCPUs (Intel Xeon).", "NumPy and SciPy, dipolar sum over the spin density: 4 s on 8 vCPUs (Intel Xeon).", "r²SCAN single point with force-theorem magnetic anisotropy, continued from the converged state (12 atoms, 300 k-points, 2,400-point k-mesh for the non-self-consistent bands, spin-polarised): 3.4 min on 8 vCPUs (Intel Xeon).", "Together these used 30 vCPU-minutes."]}}